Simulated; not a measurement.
{"formula": "WSeS", "space_group": "P-6m2", "property": "point defect", "of": {"defect": "V on W's site", "site": ["W", "1a", 0, 0, 0]}, "method": {"name": "HSE06 supercell at one k-point, with the atoms held where r²SCAN+rVV10 left them after a search in PBEsol, and corrected for its size", "program": "VASP 6.6.1, with our DFT code for the band gap and the permittivities, and pydefect 0.10.1 for the correction", "known_error": "Twelve levels of V to Ni in five semiconductors, none an oxide or halide, lay 0.2 eV too near the valence band on average and up to 0.75."}, "notes": ["Charges from +1 to −1 were calculated, in a supercell of 54 atoms whose images lie 9.7 Å apart. There, at one mean-value k-point, away from Γ, VASP relaxed 15 defect structures with PBEsol, and then, with r²SCAN+rVV10, the best at each charge that the defect held. A relaxation stops, often at its first step in the second functional, once it is predicted to gain under 4 meV more in the first or 8 meV in the second, and that gain is counted. One that runs out of steps may have up to 50 meV left. The size correction (after Kumagai and Oba) uses a static permittivity of 6.0 to 14.1 by axis. Of two sites it is on the one that is lowest at a charge of +1, by 0.23 eV in PBEsol. Its other charges were started only there, and on another site its levels may differ.", "Where V has a partly filled d or f shell, its levels are less sure, since its structures and spins come from semilocal functionals, and a hybrid too can misplace such a shell.", "Only the nearest neighbours are listed, so longer bonds may be left out.", "The remaining notes are on the crystal's structure and ground state.", "With spin–orbit coupling a gap in r²SCAN+rVV10 is usually too narrow, so it needn't be nearer the real one than the gap without."], "caution": "Some of these results are doubtful; see the notes after them.", "values": {"host_band_gap_eV": 1.18, "stable_charges": [0, -1], "transition_levels": [{"charges": "0/-1", "above_valence_band_eV": null, "below_conduction_band_eV": null}]}, "structure": {"cell": {"a": 3.232, "c": 12.826}, "sites": [["W", "1a", 0, 0, 0], ["W", "1d", "1/3", "2/3", 0.5], ["Se", "2g", 0, 0, 0.3682], ["S", "2h", "1/3", "2/3", 0.1203]], "relaxed_in": "r²SCAN+rVV10", "starting_structure": "a calculated one from the Alexandria database"}, "ground_state": {"method": "r²SCAN+rVV10", "program": "our DFT code", "energy_above_hull_meV_per_atom": 13, "magnetic_order": "none"}, "notes_on_the_results": {"notes": ["VASP then ran HSE06 on three of the defect's structures and on the perfect cell, with the atoms held. Those are the states that were stable in r²SCAN or might become so, with any other spin that lay lowest in PBEsol but that neither of the two could hold, and the hybrid hasn't tested any other charge. The valence-band top is the perfect cell's highest level, moved by r²SCAN's step from its k-point to the true top, and the gap of 1.2 eV is HSE06's by our DFT code. These values leave out spin–orbit coupling, which narrows the ground state's gap by 0.11 eV.", "A carrier is widely spread in the hybrid. In so small a cell its exchange with itself and the size correction then make its level too deep, so that isn't settled. In our tests such acceptors came out 0.15 to 0.35 eV deeper than measured.", "As the Fermi level rises through the gap, the defect's charge goes from 0 to −1. (0/−1) isn't settled, and came out 0.28 eV above the valence-band top and 0.89 eV below the conduction-band bottom. No positive state was found to be stable in the gap (though the crossing (+1/0) lies only 0.13 eV inside the valence band).", "Counting from the valence-band top, the study from r²SCAN+rVV10's energies, in the same gap, has (0/−1) shallow, about 0.09 eV from the valence-band top by a hydrogen-like model.", "At a charge of 0, with one unpaired electron and 57% of the atoms' spin on one V, it has 6 S at 2.37 Å, where W had 6 S at 2.42 Å. At a charge of −1, it has 6 S at 2.37 Å, where W had 6 S at 2.42 Å.", "At a charge of 0 a carrier has a wide orbital, which in so small a cell gains up to 0.13 eV too much by exchange with itself, so it may be bound that much less.", "The remaining notes are on the crystal's structure and ground state.", "The crystal's relaxation began in space group P3m1 with 6 atoms in the primitive cell, and ended within 0.03 Å of the higher symmetry of space group P-6m2.", "At its size, the gap in r²SCAN+rVV10 is typically 20 to 40% too narrow, by our tests, and can be under half the real one."]}, "run_times": {"this_property": ["Our DFT code, r²SCAN single point, 2 runs (6 atoms): 5 s (98 k-points) and 6 s (432 k-points) on 4 vCPUs (AMD EPYC).", "Our DFT code, r²SCAN single point with band energies, 3 runs (6 atoms): from 6 s (243 k-points, bands at 4 k-points) to 14 s (300 k-points, bands at 124 k-points) on 4 vCPUs (AMD EPYC), summing to 28 s.", "Our DFT code, HSE06 single point with band energies (6 atoms, 243 k-points, bands at 1 k-point): 45 s on 16 vCPUs (AMD EPYC).", "Our DFT code, HSE06 single point (6 atoms, 243 k-points): 25 s on 16 vCPUs (AMD EPYC).", "Our DFT code, r²SCAN DFPT Γ-point phonons, permittivity and Born charges with their ground state (6 atoms, 300 k-points, further k-points of its own for the field's response): 20 s on 16 vCPUs (AMD EPYC).", "pydefect, finite-size charge corrections, 16 runs: 2 to 4 s each on 4 vCPUs, summing to 41 s.", "Its runs, timed or not, include those on the perfect crystal, and the semilocal search for the defect's structures."]}}